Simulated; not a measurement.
{"formula": "KLuBeF6", "space_group": "P2_1/m", "property": "spin–orbit splittings at the band edges", "method": {"name": "r²SCAN with spin–orbit coupling", "program": "dft", "known_error": "In our tests on 11 semiconductors with no atom heavier than tellurium, r²SCAN's split-off energies were typically 5% under the measured ones (in Carrier and Wei, arXiv:cond-mat/0403409), while its gaps are usually too narrow, and its spin splittings have had only one test against measurement (Sakano et al., arXiv:1205.3005)."}, "notes": ["The bands, and so the gap, were made self-consistent with spin–orbit coupling, with no atom moved.", "The crystal has an inversion, which with time reversal keeps every level twofold, so no band's spins are split.", "r²SCAN puts lutetium's filled 4f level too high, so it may form the valence top here or mix into it, where a real crystal's doesn't.", "Coordinates of k are in the reciprocal axes of the conventional cell.", "The remaining notes are on the crystal's structure and ground state.", "r²SCAN puts Lu's filled 4f levels above fluorine's 2p band, so a fluoride's gap can be too narrow in r²SCAN. In our tests two Lu fluorides' gaps lay 1.2 to 1.3 eV under those with Y in place of Lu, against 0.2 to 0.3 in HSE06.", "The gap of a halide in r²SCAN is typically 25 to 35% too narrow, by our tests."], "structure": {"cell": {"a": 6.289, "b": 5.725, "c": 6.892, "beta": 112.96}, "sites": [["K", "2e", 0.0695, 0.25, 0.2072], ["Lu", "2e", 0.3873, 0.25, 0.8217], ["Be", "2e", 0.7672, 0.25, 0.5369], ["F", "2e", 0.552, 0.25, 0.5879], ["F", "2e", 0.9891, 0.25, 0.7435], ["F", "4f", 0.2291, 0.5329, 0.5963], ["F", "4f", 0.3221, 0.5017, 0.0379]], "relaxed_in": "r²SCAN", "starting_structure": "a calculated one from the Materials Project"}, "values": {"r²SCAN_gap_without_the_coupling_eV": 7.84, "r²SCAN_gap_with_the_coupling_eV": 7.22, "valence_top_at": "zone-boundary point k = (0, 0, 0.5)", "conduction_bottom_at": "Γ", "valence_spin_splitting_meV": 0, "valence_spin_splitting_coefficient_α_eV_Å": 0, "conduction_spin_splitting_meV": 0, "conduction_spin_splitting_coefficient_α_eV_Å": 0}, "ground_state": {"method": "r²SCAN", "program": "dft", "energy_above_hull_meV_per_atom": 0, "magnetic_order": "none"}, "notes_on_the_results": {"notes": ["Without the coupling, neither edge is a threefold level that lies clear of the other bands, so no split-off energy is given."]}, "run_times": {"this_property": ["r²SCAN+SOC single point with band energies (18 atoms, 40 k-points, with a search for the band edges over many further k-points): 19 s on 16 vCPUs (Intel Xeon)."]}}